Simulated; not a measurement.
{"series": "On GaF₃(01-12) at its fivefold site, AlCl(CH₃)₂ hands one Cl after another to one Ga atom", "what_changes": "the number that the atom has already", "about": "These values are gathered from the members' own records, and the series may have further members that aren't given here. A pair of members is compared in the methods that have both. The methods disagree on it if two put it in opposite orders, each by more than any stated margin, and it's otherwise too close to tell if one is within that margin. Signs are counted likewise. A percentage is null where the mean size is within the margin. Agreement between methods doesn't show that they're right.", "quantities": [{"quantity": "the adsorption energy, in eV", "methods_and_checks": ["A model of a step in thermal atomic layer etching. Materials and reagents are varied systematically, so this pair needn't be a known or workable etch. A star marks what is bound to the surface. Each gas is the one written molecule, though some would condense or form dimers, as those of Al and Ga do strongly. Plane-wave PAW DFT on slabs in the DFT code, with no zero-point terms. A learned potential proposed the structures, r²SCAN+rVV10 converged them, and any other method is a single point on those. This sort missed our check against the temperatures at which chlorosilanes begin to exchange Cl for F on fluoride powders, which tests only an order. Over 14 cases, the path's highest point over the free reagent in r²SCAN+rVV10 put 16 of 22 like pairs (73%) in the measured order, where the mark was 75% and chance gives 50%. No other reagent or sort of surface was tested. Si(CH₃)₄, which doesn't react, lay above SiCl₄ on 5 of the 5 fluorides that have both values, where the mark was 5 of 6. No single step's measured barrier was found. RPBE has no dispersion term, so can put a state that dispersion binds, as it does a large adsorbed molecule, far too high. The methods' agreement is therefore also counted without it. A search with twice the effort and another seed led DFT to a highest saddle or a product over 0.1 eV lower in 8 of 28 repeated cases (by up to 1.19 eV), and to another sort of outcome in 3. On bare oxides alone, it found a lower one in 4 of 7. "], "members": [{"member": "0", "note": "F* + AlCl(CH₃)₂ → Cl* + AlF(CH₃)₂. The gas is bound as an adduct, by its Al to the surface's F. Once the gas had left, the ligand moved to another atom.", "r²SCAN+rVV10": -2.33, "HSE06-D3(BJ)": -2.2, "rev-vdW-DF2": -2.0, "RPBE": -1.06, "ωB97M-V": -2.27}, {"member": "2", "note": "F* + AlCl(CH₃)₂ → Cl* + AlF(CH₃)₂. The gas is bound as an adduct, by its Al to the surface's F. Once the gas had left, the ligand moved to another atom. The forms with several ligands are from one search alone. Its starting surface may be metastable. Its own record lists a doubt.", "r²SCAN+rVV10": -2.36, "HSE06-D3(BJ)": -2.23, "rev-vdW-DF2": -2.01, "RPBE": -0.97, "ωB97M-V": -2.31}], "agreement": {"margin": 0.03, "all methods but RPBE": {"on_each_member's_sign": {"agree": 2, "disagree": 0}, "on_each_pair's_order": {"agree": 0, "disagree": 0, "too_close_to_tell": 1}}, "all methods": {"on_each_member's_sign": {"agree": 2, "disagree": 0}, "on_each_pair's_order": {"agree": 0, "disagree": 1}}, "HSE06-D3(BJ) against r²SCAN+rVV10": {"on_each_member's_sign": {"agree": 2, "disagree": 0}, "on_each_pair's_order": {"agree": 0, "disagree": 0, "too_close_to_tell": 1}, "mean_difference": 0.13, "mean_absolute_difference_as_percent_of_the_mean_size": 5.5, "mean_absolute_difference_in_changes_between_members_as_percent_of_their_mean_size": null}, "rev-vdW-DF2 against r²SCAN+rVV10": {"on_each_member's_sign": {"agree": 2, "disagree": 0}, "on_each_pair's_order": {"agree": 0, "disagree": 0, "too_close_to_tell": 1}, "mean_difference": 0.34, "mean_absolute_difference_as_percent_of_the_mean_size": 14.5, "mean_absolute_difference_in_changes_between_members_as_percent_of_their_mean_size": null}, "ωB97M-V against r²SCAN+rVV10": {"on_each_member's_sign": {"agree": 2, "disagree": 0}, "on_each_pair's_order": {"agree": 0, "disagree": 0, "too_close_to_tell": 1}, "mean_difference": 0.055, "mean_absolute_difference_as_percent_of_the_mean_size": 2.3, "mean_absolute_difference_in_changes_between_members_as_percent_of_their_mean_size": null}, "RPBE against r²SCAN+rVV10": {"on_each_member's_sign": {"agree": 2, "disagree": 0}, "on_each_pair's_order": {"agree": 0, "disagree": 0, "too_close_to_tell": 1}, "mean_difference": 1.33, "mean_absolute_difference_as_percent_of_the_mean_size": 56.7, "mean_absolute_difference_in_changes_between_members_as_percent_of_their_mean_size": null}}}]}